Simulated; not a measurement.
{"step": "MoCl4* → MoCl3* + Cl*", "covered_by": "H*, 9 in the cell, or 7.3 a nm²", "face": "tetragonal MoSi₂(112)", "about": "Part of a network of reactions for the thermal atomic layer deposition of MoSi2 on itself. The slab was cut from the crystal at rev-vdW-DF2's lattice (a = 3.215, c = 7.867 Å), and is 8.3 Å thick, with its lowest 57% of atoms held and Si outermost. In rev-vdW-DF2 it had the lowest surface energy of 19 endings of 9 low-index faces that aren't polar, each in its smallest cell, at chemical potentials midway between those of the film's equilibria with its two neighbouring solids. In rev-vdW-DF2's tests of this slab with Cl, CO and an adatom, a finer k-mesh than the energies' moved an energy of adsorption by up to 0.02 eV (1.8%), a wider cell (where the site was the same) by 0.03 eV (2.3%), and more held layers by 0.09 eV (7.4%), where the percentages are of those energies' mean size. Its outer atoms shift off their symmetric places, in patterns that lie within 0.02 eV a cell of one another. The film is taken to be this form of the crystal, though it may grow in another, or be amorphous.", "method": "Plane-wave PAW DFT in our DFT code. rev-vdW-DF2 made the structures and vibrations, from starts that learned potentials proposed, and r²SCAN+rVV10, optB88-vdW and RPBE are single points on those structures. optB88-vdW is close kin to rev-vdW-DF2, so their agreement shows little. RPBE has no dispersion, so it binds large fragments too weakly, to the slab and to each other. A star marks what is adsorbed. Energies are electronic, with no zero-point energy unless they say so. PET-MAD ran with D3 dispersion. The slab is Mo24Si60, with its lowest 48 atoms held, in a cell of 1.24 nm² by 25 Å, with a dipole correction. Its k-mesh is 2×2 shifted for structures and 3×3 for energies, which are extrapolated from a Gaussian smearing of 0.2 eV. Each energy had a search for lower electronic states. rev-vdW-DF2's also tested for a magnet, and the other methods have spin only where it found one. In a bond or a structure the slab's atoms are marked (s) and the layer's (l), and z is from the slab's highest atom under the layer alone. Atoms count as bonded within 1.22 times the sum of their covalent radii plus 0.1 Å, and hollows of different stacking aren't told apart. Wavenumbers are with the slab held still, so by the reduced mass the stretch of a bond to one of its atoms is too low, by up to about half where that atom is much the lighter. The layer is held still too, so the stretch of a heavy atom's bond to one of its light atoms can be several times too low. The layer's copies are spectators, and whatever the equation names is added to them. Every structure has that same count, which stay whole on the slab but are arranged anew, and its energy is taken against the layer alone, as its own search arranged it, which needn't be the lowest way. What is added can squeeze the spectators into the rest of a small cell, which can cost more than on a wide face at this coverage. Only a metal atom that is added, bare or in a complex, may bond to spectators, and not if one of its ligands is their like. Any other bond to one counts as another species, and so as another step. Whether such a layer would form, or last at a process's temperature, isn't tested here. Each reactant and product is at its lowest found, in a cell of its own with the whole layer. But MoCl4* was sought by landing the free molecule, so a lower form may lie behind a barrier. A path may pass through such a form, and the values still count from the given one.", "the_layer_alone_in_rev-vdW-DF2": {"copies_by_their_bonds": {"H to 1 Si": 6, "H to 1 Mo and 1 Si": 3}}, "search": "The learned potential PET-MAD began 18 scans and 40 guesses with the bonds half made, tried tops in 96 further arrangements of the spectators, and refined the lowest. DFT tried 3 of its lowest paths, and a lower one may exist. Moves between sites, of the spectators too, are taken to be faster than the step.", "known_errors": ["Against 15 barriers of small molecules on Ru, Rh, Ir and NiAl, derived from measurements (three are those of functionals that match molecular beams, one of them RPBE), the mean absolute error was 0.41 eV (46% of the mean size) in rev-vdW-DF2, 0.50 (55%) in r²SCAN+rVV10, 0.35 (39%) in optB88-vdW and 0.16 (18%) in RPBE. On average rev-vdW-DF2 put the 7 from the gas 0.56 eV (77%) too low, the 5 splittings on the surface 0.29 eV (31%) too low and the 3 recombinations 0.28 eV (22%) too high. In rev-vdW-DF2, 29 differences between them of over 0.2 eV (0.87 on average) were 58% off, and 86% had the right sign. So rev-vdW-DF2 missed our pass mark (0.2 eV and 25%, with differences under 50% off and 85% right in sign). RPBE met it. Trends between faces are barely tested. No measured case had a halogen, a precursor or a large ligand, or was on Mo or a silicide.", "In all 26 whole reactions that were checked against tabulated enthalpies (of metal halides, carbonyls and RuO₄), all four methods put the way from the gaseous precursor to the film too far uphill, by a mean 1.6 to 1.9 eV a molecule (47% to 57% of the mean size). Their spread doesn't show this error, and how it's shared among the steps is unknown.", "That check is of clean faces. Among spectators only two values were checked, water's binding among O on Ru and CO's barrier to burning among O on Rh (with 0.44 of a layer, against the measured 0.5), and the mean absolute error was 0.18 eV (20% of the mean size) in rev-vdW-DF2, 0.33 (37%) in r²SCAN+rVV10, 0.18 (21%) in optB88-vdW and 0.27 (30%) in RPBE. These are too few for a pass.", "A lower arrangement may exist. A fragment that is no step's reactant has seldom had such a start.", "Of 161 random states and tops on covered faces, a search twice as long from another seed found one lower by over 0.1 eV for 29 (18%), by 1.12 eV at most, and only a higher one for 25. It found one for 1 of the 2 that had none.", "In 14 random cases with no spin in the narrower cells, VASP's r²SCAN+rVV10 gave the saddles' heights over their two ends within 0.008 eV of this program's on average (1.0% of their mean size), and 0.04 eV at worst."], "outcome": "The top is a saddle that was converged on DFT's forces, with a negative curvature along its mode. DFT relaxations from its two sides gave the structures before and after it. Those could stop at 0.05 eV/Å, so either may be a shelf and no true minimum.", "top_above_the_reactants_eV": {"covered": {"rev-vdW-DF2": 0.21, "r²SCAN+rVV10": 0.27, "optB88-vdW": 0.16, "RPBE": 0.1, "range": "0.17 eV, 92% of their mean size (0.11 eV without RPBE)"}, "clean": {"rev-vdW-DF2": 0.05, "r²SCAN+rVV10": 0.02, "optB88-vdW": 0.04, "RPBE": -0.06}}, "top_above_the_free_molecule_eV": {"covered": {"rev-vdW-DF2": -1.91, "r²SCAN+rVV10": -1.84, "optB88-vdW": -1.85, "RPBE": -0.27, "range": "1.64 eV, 112% of their mean size (0.07 eV without RPBE)", "signs": "agree"}, "clean": {"rev-vdW-DF2": -2.65, "r²SCAN+rVV10": -2.69, "optB88-vdW": -2.65, "RPBE": -1.21}}, "rise_of_the_top_from_the_clean_face_eV": {"rev-vdW-DF2": 0.74, "r²SCAN+rVV10": 0.85, "optB88-vdW": 0.79, "RPBE": 0.94, "range": "0.20 eV, 24% of their mean size (0.11 eV without RPBE)", "signs": "agree"}, "entrance": "PET-MAD pressed the molecule through the layer onto the slab and lifted it off in several ways, and DFT relaxed only the highest point of the lowest one or two, with the height of its centre held and springs that keep its bonds from stretching far, which can raise it. A point whose layer then moved by over 0.8 Å is passed over, so the easiest way in may be lower. It lay 3.8 Å from the slab, and at -0.33 eV against the free molecule in rev-vdW-DF2. So no clear barrier over the gas was seen, but the potential may hide one further in. The layer moved by up to 0.3 Å in that relaxation, so a point further in may lie higher.", "rates": {"about": "By transition-state theory, at kT/h over the highest in free energy of the top and the two sides, with no tunnelling, diffusion or count of equivalent paths. Where two fragments meet, a constant is per site, and is to be multiplied by both coverages. The adsorbate's atoms vibrate harmonically on a rigid slab, with imaginary modes and those under 50 cm⁻¹ raised to that, which understates the entropy of what is loosely bound. They leave out the layer's own vibrations and the entropy of its arrangements. The products apart have no energy here, so no rise to them is counted.", "°C": [200, 300, 400], "forward": {"rev-vdW-DF2_zero_point_change_to_the_top_eV": -0.01, "rev-vdW-DF2_prefactor_over_the_top_at_300_°C_per_s": "9.8e+12", "log10_rate_constant_per_s": {"rev-vdW-DF2": [10.9, 11.3, 11.5], "r²SCAN+rVV10": [10.2, 10.7, 11.1], "optB88-vdW": [11.4, 11.7, 11.9], "RPBE": [12.1, 12.3, 12.4], "range": [1.9, 1.6, 1.3], "range_without_RPBE": [1.2, 1.0, 0.8]}}, "from_the_gas": {"about": "Of an ideal gas that is trapped at every collision, and then either leaves or takes this step, on 15 sites a nm². It assumes a free way to where the path begins, which may be a ready hole in the layer, so the real chance may be orders of magnitude lower.", "collisions_per_site_and_s_at_10_Pa": [5200.0, 4800.0, 4400.0], "log10_chance_per_collision_if_the_way_in_is_free": {"rev-vdW-DF2": [0.0, 0.0, 0.0], "r²SCAN+rVV10": [0.0, 0.0, 0.0], "optB88-vdW": [0.0, 0.0, 0.0], "RPBE": [-3.2, -3.5, -3.7], "range": [3.2, 3.5, 3.7], "range_without_RPBE": [0.0, 0.0, 0.0]}}}, "in_rev-vdW-DF2": {"apart": {"MoCl4*": "Mo to 2 Si; Cl to 1 Si (×2)"}, "along_the_path": {"before": {"eV_against_the_top_on_the_structures_mesh": -0.17, "parting_Mo1–Cl2_Å": 2.57, "bonded": "Mo to 2 Si; Cl to 1 Si (×2)"}, "top": {"eV_against_the_top_on_the_structures_mesh": 0.0, "parting_Mo1–Cl2_Å": 3.15, "bonded": "Mo to 2 Si; Cl to 1 Si"}, "after": {"eV_against_the_top_on_the_structures_mesh": -0.3, "parting_Mo1–Cl2_Å": 4.34, "bonded": "Mo to 1 Mo and 2 Si; Cl to 1 Si; Mo to a spectator's H"}}, "at_the_top": {"bonds_to_the_slab_Å": {"Mo1–Si(s)": [2.45, 2.51], "Cl2–Si(s)": [2.14]}, "own_bonds_Å": {"Mo1–Cl3": 2.33, "Mo1–Cl4": 2.27, "Mo1–Cl5": 2.34}, "bader_charge_e": -0.96, "bader_charges_e": {"Mo1": 1.18, "Cl2": -0.7, "Cl3": -0.5, "Cl4": -0.47, "Cl5": -0.48}, "work_function_eV": {"the_layer_alone": 4.85, "with_it": 5.37}, "moment_of_the_cell_μB": 0.97, "wavenumbers_cm-1": "54i 28 52 60 83 99 107 120 138 154 190 299 331 337 380", "to_the_nearest_spectators_Å": ["Cl2–H(l) 2.65", "Cl3–H(l) 2.92", "Mo1–H(l) 2.94"], "structure_Å": "Mo1 0.00 0.00 1.69; Cl2 2.51 -1.87 2.02; Cl3 -0.93 -2.01 2.39; Cl4 1.64 1.23 2.67; Cl5 -1.77 1.27 2.52; Si(s) 0.25 -1.06 -0.58; Si(s) -0.44 1.59 -0.12; Si(s) 2.95 -1.93 -0.07; H(l) 4.16 -0.55 0.43; H(l) -3.72 -1.94 1.52; H(l) -2.60 -0.45 0.40"}}, "notes": ["Where a top lies below the reactants or the products, the barrier is only the rise to the higher of those."], "doubts": ["Some of these results are doubtful; see the notes after them."], "notes_on_the_results": {"doubts": ["On PET-MAD 25 of 112 starts of MoCl4* on the clean face broke up, so it may split as it lands. Its state is only the lowest that stayed whole."]}, "run_times": ["a search for a fragment's layers with the learned potential PET-MAD (113 atoms): 2,880 s on 16 vCPUs (AMD EPYC).", "anneals by molecular dynamics, and relaxations with a learned potential, and not DFT (93 atoms): 134 s on one shared H100.", "relaxations with a learned potential, and not DFT (93 atoms): 2 s on one shared H100.", "rev-vdW-DF2 relaxation of a slab in our DFT code, 5 runs (93 atoms): 46 to 117 s each on 16 vCPUs (AMD EPYC, Intel Xeon).", "rev-vdW-DF2 single point on a slab in our DFT code, with a search for lower electronic states, 4 runs (93 to 98 atoms): 22 to 261 s each on 16 vCPUs (AMD EPYC, Intel Xeon).", "a search for a fragment's poses with the learned potential PET-MAD (89 atoms): 1,670 s on 16 vCPUs (AMD EPYC).", "a search for a step's saddles with the learned potential PET-MAD, 2 runs (89 to 98 atoms): 1,118 to 3,744 s each on 16 vCPUs (AMD EPYC, Intel Xeon).", "a search for a fragment's poses among spectators with the learned potential PET-MAD (98 atoms): 719 s on 16 vCPUs (Intel Xeon).", "rev-vdW-DF2 search for a saddle and its ends in our DFT code, with the learned potential PET-MAD choosing the steps (98 atoms): 1,451 s on 16 vCPUs (AMD EPYC).", "r²SCAN+rVV10 single point on a slab in our DFT code, with a search for lower electronic states, 2 runs (93 to 98 atoms): 157 to 587 s each on 16 vCPUs (AMD EPYC, Intel Xeon).", "optB88-vdW single point on a slab in our DFT code, with a search for lower electronic states, 2 runs (93 to 98 atoms): 42 to 189 s each on 16 vCPUs (AMD EPYC).", "RPBE single point on a slab in our DFT code, with a search for lower electronic states, 2 runs (93 to 98 atoms): 32 to 479 s each on 16 vCPUs (AMD EPYC, Intel Xeon).", "rev-vdW-DF2 force constants of an adsorbate by finite differences in our DFT code (98 atoms): 1,458 s on 16 vCPUs (Intel Xeon)."]}